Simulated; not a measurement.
{"formula": "Fe4Co8GaSi3", "space_group": "R-3m", "property": "magnetic ground state among collinear orders", "method": {"name": "r²SCAN", "program": "dft", "known_error": "On metals of V to Ni other than oxides and halides in our tests, it told rightly whether a magnet has a net moment or is an antiferromagnet in 82 of 96, made strong magnets' net moments 14% too large on average, and gave moments to 13 of 22 that have no magnetic order. Its competing phases and elements may have used any of our builds. Put on one zero, their energies agreed within 0.13 meV per atom in nine of ten, but about one magnetic run in fifty ended in another state."}, "notes": ["The moments are spins alone, and a site's is that within a sphere whose radius is about 0.4 of its atom's shortest bond.", "A label such as Fe1 counts that element's sites, in the structure's order.", "The polarisation is averaged over about 0.1 eV.", "r²SCAN can give a metal moments that are too large, or that the real one lacks, and can choose the wrong order."], "caution": "Some of these results are doubtful; see the notes after them.", "values": {"magnetic_order": "ferromagnetic", "kind_of_order_is_decided_in_this_method": true, "net_moment_μB_per_formula_unit": 23.0, "magnetisation_T": 1.51, "site_moments_μB": {"Fe1": 3.06, "Fe2": 3.04, "Co1": 1.46, "Co2": 1.48, "Co3": 1.51, "Co4": 1.46, "Ga": -0.04}, "spin_polarisation_at_fermi_level_percent": 100, "whole_band_gap_of_the_insulating_spin_eV": 0.61, "list_of_orders": [{"order": "parallel spins", "energy_meV_per_magnetic_atom": 0}, {"order": "spins opposed in none of the Co1–Fe1 pairs at 2.37 Å, none of the Co3–Fe2 pairs at 2.41 Å, 1/4 of the Co2–Fe1 pairs at 2.43 Å and none of the Co3–Fe2 pairs at 2.49 Å", "energy_meV_per_magnetic_atom": 46}, {"order": "spins opposed in none of the Co1–Fe1 pairs at 2.37 Å, none of the Co3–Fe2 pairs at 2.41 Å, none of the Co2–Fe1 pairs at 2.43 Å and all of the Co3–Fe2 pairs at 2.49 Å", "energy_meV_per_magnetic_atom": 49}, {"order": "spins opposed in all of the Co1–Fe1 pairs at 2.37 Å, none of the Co3–Fe2 pairs at 2.41 Å, none of the Co2–Fe1 pairs at 2.43 Å and none of the Co3–Fe2 pairs at 2.49 Å", "energy_meV_per_magnetic_atom": 93}]}, "structure": {"cell": {"a": 3.971, "c": 38.906}, "sites": [["Fe", "6c", 0, 0, 0.1253], ["Fe", "6c", 0, 0, 0.3751], ["Co", "6c", 0, 0, 0.0643], ["Co", "6c", 0, 0, 0.1875], ["Co", "6c", 0, 0, 0.311], ["Co", "6c", 0, 0, 0.4381], ["Ga", "3a", 0, 0, 0], ["Si", "3b", 0, 0, 0.5], ["Si", "6c", 0, 0, 0.2498]], "relaxed_in": "r²SCAN", "starting_structure": "a calculated one from the Materials Project"}, "ground_state": {"method": "r²SCAN", "program": "dft", "energy_above_hull_meV_per_atom": 0}, "notes_on_the_results": {"notes": ["By their coarse meshes of k-points, the list's energies can be several meV off.", "This is the lowest state found from 51 collinear starts. The list's distances and energies, per Fe or Co atom, are from rougher runs with fewer k-points, on the structure relaxed from parallel spins. With the two compared states relaxed and with the full k-points, the best other state of short period (spins opposed in all of the Co1–Fe1 pairs at 2.37 Å, none of Co3–Fe2 at 2.41 Å, none of Co2–Fe1 at 2.43 Å and none of Co3–Fe2 at 2.49 Å) lies 90 meV per Fe or Co atom higher. An order that turns over less often, as with two layers up and two down, or unevenly, as with one spin in four, lies closer to parallel spins, at +44 meV per Fe or Co atom with the full k-points, but isn't counted as the best other state. At least one more order whose period is longer than the shortest in its direction lies closer too, and isn't counted either. The list leaves out further states, from +91 up.", "It is a half-metal, with its gap in the minority spin."]}}